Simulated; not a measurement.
{"material": "amorphous As₁₈Ge₁₁S₄₂Se₂₉", "family": "infrared chalcogenide glasses", "design": {"base": "S", "second": "Ge", "second_percent": 11, "third": "Se", "third_percent": 29, "fourth": "As", "fourth_percent": 18}, "nominal_atomic_percent": {"As": 18.0, "Ge": 11.0, "S": 42.0, "Se": 29.0}, "method": "One cell of this glass, which learned potentials quenched from the melt and DFT then relaxed. One cell's values scatter about the glass's. The melts were cooled under a load, which was chosen to bring six trial glasses near their measured densities. So fast a quench leaves more disorder than a real glass has, and the composition may really crystallise or unmix. VASP then calculated the cells in r²SCAN+rVV10 at one k-point, without spin. A cell counts as relaxed if no force is over 0.15 eV/Å. A learned potential proposes how the ions follow a strain or a field, and directions in which it slides are pinned. That can leave one cell's modulus a fifth too high. The moduli are Voigt's averages, an upper bound. Neighbours are counted within 0.4 Å of the sum of their covalent radii but not across four-membered rings, and their means are over the atoms. The mean bond length averages each kind of bond's median. The formation energy is from the elements' crystals and molecules, whose runs had their own cutoff and k-meshes, with no correction. The electrons' responses are plain r²SCAN's. The spectrum is of independent electrons on a finer mesh, with the empty bands raised by HSE06's shift. Tauc's line is fitted where α is 100,000 to 400,000 per cm. The index is at 1550 nm, from that spectrum alone. The index leaves out the defects' absorption, below the Tauc gap or under 0.25 eV in r²SCAN. A nearly gapless cell's index can be a fifth from the others'.", "check_against_measurements": {"summary": "Against measurements on chalcogenide films and glasses, this method's mean error, and its root-mean-square error in a change, were: density 3% low and 4% (32 cases, and 1 with no value); Young's modulus 14% low and 20% (32 cases); index 7% high and 11% (18 cases); dielectric constant κ 4% high and 24% (8 cases, and 2 with no value); Tauc gap 22% low and 29% (27 cases). Over amorphous materials of all sorts, they were 1% high and 2% for 50 bond lengths, and 1% high and 13% for 53 coordination numbers. Between like materials the Tauc gap did no better than predicting no change. There were too few cases to judge dielectric constant κ. No formation energy or thermal conductivity was compared.", "properties": {"density": {"bar": "met", "least_change_taken_as_resolved": "10%"}, "Young's modulus": {"bar": "missed, with an error in a change of 20%, against a bar of 13% and 44% for predicting no change", "least_change_taken_as_resolved": "22%"}, "refractive index": {"bar": "missed, with an error in a change of 11%, against a bar of 3.5% and 22% for predicting no change", "least_change_taken_as_resolved": "13%"}, "mean bond length": {"bar": "missed, with an error in a change of 2.7% among films, against a bar of 2% and 22% for predicting no change", "least_change_taken_as_resolved": "4%"}, "mean coordination number": {"bar": "missed, with an error in a change of 13% (15% among films), against a bar of 10% and 69% for predicting no change", "least_change_taken_as_resolved": "17%"}}, "failed": {"Tauc gap, between like materials": "an error in a change of 29%, against a bar of 9% and 24% for predicting no change"}}, "atoms_in_the_cell": {"As": 18, "Ge": 11, "S": 42, "Se": 29}, "density_g_per_cm3": 3.344, "youngs_modulus_gpa": 11.307, "mean_coordination": 2.4, "mean_bond_length_angstrom": 2.294, "formation_energy_ev_per_atom": -0.094, "static_dielectric_constant": 7.032, "refractive_index": 2.338, "tauc_gap_ev": 2.017, "bulk_modulus_gpa": 10.498, "shear_modulus_gpa": 4.282, "electronic_dielectric_constant": 5.437, "hse06_gap_between_levels_at_gamma_ev": 2.512, "failures": [], "structure_from_the_learned_potential": {"cubic_cell_side_angstrom": 14.135, "positions_angstrom": {"As": [[0.642, 6.375, 9.661], [13.046, 3.639, 4.944], [1.238, 8.452, 0.752], [3.869, 2.527, 12.873], [3.856, 14.107, 10.398], [12.171, 13.364, 12.536], [1.428, 11.955, 8.742], [8.766, 1.818, 4.145], [10.328, 11.994, 5.963], [3.922, 11.779, 1.936], [9.663, 4.871, 5.763], [10.836, 8.932, 7.314], [9.483, 0.319, 8.413], [3.853, 5.679, 5.713], [6.408, 7.402, 6.86], [1.412, 4.571, 1.468], [9.253, 2.481, 0.802], [11.53, 10.735, 1.766]], "Ge": [[10.234, 2.196, 11.608], [6.341, 5.868, 0.645], [2.67, 8.213, 11.814], [12.554, 3.072, 0.05], [12.543, 10.795, 9.897], [6.212, 9.36, 1.31], [1.328, 1.187, 0.497], [9.744, 8.383, 10.427], [1.61, 1.545, 8.237], [9.344, 11.887, 10.813], [4.186, 6.993, 9.09]], "S": [[11.216, 3.945, 12.631], [9.857, 12.588, 3.802], [9.307, 9.956, 6.005], [2.669, 5.402, 9.226], [0.284, 13.42, 1.139], [13.824, 10.582, 8.087], [10.935, 6.44, 4.679], [1.258, 5.667, 3.48], [3.061, 0.464, 13.442], [8.056, 1.082, 2.103], [9.558, 6.788, 11.965], [11.686, 8.674, 0.905], [2.878, 11.02, 7.271], [13.646, 12.074, 11.353], [4.056, 14.021, 2.233], [1.55, 9.738, 2.622], [0.59, 13.273, 3.137], [1.861, 1.037, 10.398], [6.891, 4.991, 12.745], [7.449, 6.721, 11.847], [6.763, 2.097, 5.19], [12.021, 7.383, 6.114], [11.702, 0.671, 10.841], [1.653, 2.456, 2.3], [1.221, 8.499, 10.159], [14.125, 8.937, 3.731], [10.374, 11.997, 12.775], [0.157, 2.247, 13.068], [0.37, 4.451, 6.537], [11.913, 8.816, 10.77], [3.163, 6.444, 3.717], [9.43, 7.503, 8.375], [14.132, 1.682, 5.258], [10.741, 11.776, 9.079], [8.267, 8.722, 0.703], [6.115, 5.973, 8.585], [0.378, 5.655, 11.79], [2.407, 9.773, 13.4], [4.64, 8.396, 10.759], [5.761, 9.23, 3.534], [9.674, 3.411, 9.787], [8.569, 13.313, 6.704]], "Se": [[3.625, 2.282, 7.354], [12.599, 10.473, 3.979], [5.26, 1.846, 11.075], [14.102, 3.339, 8.39], [3.911, 7.992, 6.825], [8.22, 2.42, 8.425], [6.148, 5.869, 5.01], [8.571, 1.25, 12.967], [7.994, 13.7, 10.188], [13.038, 0.048, 4.243], [5.086, 4.198, 1.788], [8.014, 9.951, 10.879], [4.832, 7.664, 0.362], [8.293, 6.765, 1.752], [0.508, 13.727, 7.394], [11.203, 3.14, 6.394], [2.369, 5.995, 12.673], [4.507, 14.06, 8.075], [11.399, 1.431, 1.275], [4.925, 11.215, 4.078], [4.775, 11.457, 8.291], [9.002, 4.156, 3.547], [5.698, 2.489, 0.319], [3.86, 0.149, 4.412], [9.27, 10.803, 2.627], [13.169, 4.991, 1.307], [13.405, 9.329, 13.804], [5.882, 11.531, 0.525], [6.092, 14.114, 5.114]]}}, "structure_relaxed_by_dft": {"cubic_cell_side_angstrom": 14.215, "positions_angstrom": {"As": [[1.114, 6.595, 9.54], [12.785, 3.597, 4.703], [1.122, 8.532, 0.856], [3.922, 2.597, 12.932], [3.799, 0.276, 10.329], [12.201, 13.526, 12.597], [1.469, 12.337, 8.745], [8.772, 1.817, 4.197], [10.281, 12.008, 6.021], [3.907, 11.659, 1.961], [9.56, 4.884, 5.917], [11.055, 8.976, 7.315], [9.474, 0.306, 8.454], [3.171, 5.031, 6.276], [6.436, 7.071, 6.863], [1.391, 4.506, 1.401], [9.32, 2.552, 0.827], [11.442, 10.852, 1.923]], "Ge": [[10.285, 2.19, 11.643], [6.558, 5.672, 0.599], [2.766, 8.316, 12.046], [12.62, 3.188, 14.173], [12.725, 11.0, 10.0], [6.137, 9.153, 1.383], [1.241, 1.174, 0.363], [10.009, 8.45, 10.501], [1.546, 1.894, 7.975], [9.485, 11.929, 10.827], [4.641, 7.304, 9.407]], "S": [[11.222, 3.986, 12.627], [9.631, 12.621, 3.907], [9.358, 9.93, 6.165], [3.174, 5.62, 9.548], [0.297, 13.434, 1.002], [14.042, 10.842, 8.195], [10.784, 6.43, 4.731], [1.177, 5.609, 3.36], [3.014, 0.535, 13.365], [8.16, 1.104, 2.106], [9.775, 6.973, 12.179], [11.713, 8.863, 0.944], [2.891, 11.49, 7.183], [13.788, 12.317, 11.46], [4.112, 13.918, 2.086], [1.5, 9.67, 2.826], [0.616, 13.376, 3.015], [2.017, 1.699, 10.14], [7.11, 5.008, 12.699], [7.677, 6.919, 12.195], [6.76, 1.856, 5.241], [12.037, 7.366, 6.011], [11.745, 0.682, 10.834], [1.406, 2.366, 2.236], [1.546, 8.723, 10.224], [14.077, 8.911, 3.806], [10.522, 11.995, 12.787], [0.085, 2.271, 13.023], [0.09, 4.601, 6.172], [12.174, 8.984, 10.85], [3.13, 5.599, 4.045], [9.84, 7.47, 8.487], [13.934, 1.677, 5.11], [10.914, 11.899, 9.112], [8.275, 8.719, 0.851], [6.619, 6.373, 9.03], [0.45, 5.793, 11.564], [2.428, 9.818, 13.677], [4.863, 8.485, 11.296], [5.326, 9.028, 3.487], [9.678, 3.364, 9.787], [8.517, 13.259, 6.85]], "Se": [[3.312, 2.58, 6.521], [12.657, 10.552, 4.096], [5.376, 1.913, 11.142], [14.115, 3.657, 8.142], [4.486, 8.44, 7.324], [8.149, 2.373, 8.518], [5.541, 5.112, 5.763], [8.82, 1.136, 13.132], [8.096, 13.758, 10.319], [13.072, 14.114, 4.136], [5.449, 3.946, 1.814], [8.192, 9.975, 10.756], [4.862, 7.321, 0.555], [8.472, 6.672, 1.679], [0.46, 14.053, 7.37], [11.123, 3.106, 6.366], [2.24, 6.107, 12.799], [4.806, 0.087, 8.133], [11.534, 1.693, 1.426], [4.948, 11.121, 4.093], [4.771, 11.938, 8.228], [8.629, 4.2, 3.784], [5.832, 2.344, 0.157], [3.932, 14.192, 4.259], [9.156, 10.799, 2.734], [13.292, 5.181, 1.033], [13.464, 9.626, 14.035], [5.824, 11.299, 0.502], [6.122, 13.94, 5.034]]}}, "run_times": ["melt and quench on a learned NEP in LAMMPS, and an anneal on PET-MAD-S 1.6, 6 runs (100 atoms): 1,152 to 1,545 s each on 4 vCPUs (AMD EPYC).", "r²SCAN+rVV10 relaxation in VASP, 6 runs (100 atoms): 419 to 4,824 s each on 16 vCPUs (AMD EPYC, Intel Xeon).", "r²SCAN response to a field in VASP, 4 runs (100 atoms): 1,569 to 3,846 s each on 16 vCPUs (AMD EPYC, Intel Xeon).", "r²SCAN+rVV10 force constants in VASP, 4 runs (100 atoms): 547 to 569 s each on 16 vCPUs (AMD EPYC, Intel Xeon).", "r²SCAN+rVV10 elastic constants in VASP, 6 runs (100 atoms): 785 to 1,453 s each on 16 vCPUs (AMD EPYC, Intel Xeon).", "HSE06 levels in VASP, 4 runs (100 atoms): 153 to 309 s each on 16 vCPUs (AMD EPYC).", "r²SCAN optical spectrum in VASP, 4 runs (100 atoms): 480 to 567 s each on 16 vCPUs (AMD EPYC)."]}